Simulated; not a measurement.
{"formula": "Y3NbPd12", "space_group": "P4/mmm", "property": "Bader charges", "method": {"name": "r²SCAN, with Bader's analysis of the density", "program": "our DFT code", "known_error": "In our tests on over 100 crystals, our DFT code's and VASP's mean charges of an element differed by 0.01 e in the median, and by about 0.3 e at most, in perchlorates, where our DFT code's match a calculation with all the electrons."}, "notes": ["Sites are numbered by element in the order of the structure's list, and are given only where an element's atoms differ by 0.05 e or more.", "A Bader charge is not an oxidation state: in a salt it's usually smaller, and in an alloy it also counts how the atoms share the space.", "Our own script averages the atoms' charges, and gives any maximum of the density on a bond between two like atoms of a non-metal or metalloid to those atoms.", "Electrons between the atoms, as in an electride, count as an atom's unless the density has a maximum there."], "structure": {"cell": {"a": 4.048, "c": 16.255}, "sites": [["Y", "1a", 0, 0, 0], ["Y", "2g", 0, 0, 0.2514], ["Nb", "1b", 0, 0, 0.5], ["Pd", "1c", 0.5, 0.5, 0], ["Pd", "1d", 0.5, 0.5, 0.5], ["Pd", "2h", 0.5, 0.5, 0.2576], ["Pd", "4i", 0, 0.5, 0.128], ["Pd", "4i", 0, 0.5, 0.386]], "relaxed_in": "r²SCAN", "starting_structure": "a calculated one from the Alexandria database"}, "values": {"mean_charges_e": {"Y": 1.73, "Nb": 1.52, "Pd": -0.56}, "charges_of_unlike_sites_e": {"Pd1": -0.6, "Pd2": -0.41, "Pd3": -0.61, "Pd4": -0.59, "Pd5": -0.53}, "mean_basin_volumes_Å3": {"Y": 13.1, "Nb": 12.9, "Pd": 17.8}}, "ground_state": {"method": "r²SCAN", "program": "our DFT code", "energy_above_hull_meV_per_atom": 0, "magnetic_order": "none"}, "run_times": {"this_property": ["Our DFT code, r²SCAN single point with Bader charges (16 atoms, 768 k-points): 31 s on 16 vCPUs (Intel Xeon)."]}}